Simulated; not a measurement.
{"defect": "a vacancy of As", "place": "7.1 Å into the In₀.₅Ga₀.₅As from interface 1, the upper (110) face of In₀.₅Ga₀.₅As under Al₂O₃", "stack": "Al₂O₃ on In₀.₅Ga₀.₅As(110)", "series": ["the As vacancy in a stack of Al₂O₃ on In₀.₅Ga₀.₅As(110), by its depth at interface 1, the upper (110) face of In₀.₅Ga₀.₅As under Al₂O₃"], "model": "The clean cell has 262 atoms and is 11.8 × 12.5 Å in the plane. It repeats 18 Å of In₀.₅Ga₀.₅As and 12 Å of amorphous Al₂O₃, with no vacuum. The cell is a periodic stack of 18 Å of In₀.₅Ga₀.₅As(110), at its own r²SCAN lattice in the plane, and 12 Å of amorphous Al₂O₃, of about 3.2 g/cm³. The alloy is ordered, with In and Ga in alternate (110) planes, and Ga in the outer ones. The channel's two faces have 8 Ga–O, 4 As–Al, 2 Ga–H and 2 As–H bonds. The film has just enough oxygen to close every shell. The learned potentials NEP89 and PET-MAD melted the film and cooled it over about 110 ps, with restraints that kept the faces' chosen bonds, the layers and a small dipole, and kept it from crystallising. It was chosen from several such quenches for a clean gap and a weak field in the channel, in r²SCAN. r²SCAN made and undid 12 defects in it, to let it settle, and relaxed its atoms and its period. A real interface has many local structures, and this is only one model. Its faces' As was allowed to bond to the film's metal but not to O, which sets a large dipole. Six As and two Ga atoms there are threefold. In HSE06 the film's bands, and probably its defects' levels with them, lie 1.5 eV lower against the channel than on a cation-terminated (001) face, and the barrier for electrons is 1.2 eV in place of 2.8. Measured barriers are nearer the latter.", "method": "Plane-wave PAW DFT in our DFT code, with waves that fade out about a cutoff of 510 eV and end at 561, the one k-point (¼, ¼, ¼) and 0.01 eV of Gaussian smearing. The meta-GGA r²SCAN and the screened hybrid HSE06 each relaxed all the atoms, at a fixed lattice. The learned potential PET-MAD, which knows no charge, relaxed 70 starts near this site and proposed 20 forms. Rough neutral single points, and then the relaxed states' orbitals, suggested which charges could be stable with the Fermi level between about -0.2 and 1.1 eV on HSE06's scale below. No charge past ±4 was tried, nor past ±2 in a cell that differs from the clean one only by an O atom or an added H. r²SCAN relaxed the likeliest forms, and some that were built by rule, with the charge +3, +2, +1, 0, −1, −2, −3 or −4. In each charge that it held, it also relaxed any new form among the lowest two that another learned potential found from those forms and 32 or more distortions. That search had two rounds, whose starts and forms are counted together, repeats included. The second had more and other distortions, and handed up to twice as many forms to r²SCAN. HSE06 relaxed the lowest of them and further starts, with the charge +2, +1, 0, −1, −2 or −3. Each charge's lowest state was then solved again, in every functional, with a free spin and a search for lower electronic states. A charge counts only if it stays at the defect. Its periodic images are removed by this study's own solution of Komsa and Pasquarello's model, with a Gaussian charge and a fitted dipole between layers of calculated permittivity, lined up at the far atoms. As a check, HSE06 relaxed each state again in a cell of twice the area, without that search. A layer's band edges are calculated apart, in the same functional on a k-mesh, and lined up by the potential at its inner atoms. They are the bulk material's, and lack a thin layer's confinement, though a monolayer's are those of the lone sheet. A crystal's have r²SCAN's shift from spin–orbit coupling, which nothing else has, and a glass's lie in the tails of its bands. No energy has vibrations or temperature.", "known_errors": "Against 10 measured levels of dangling bonds at Si and SiC under SiO₂, HSE06 was 0.58 eV off on average (28% of the gap). That failed our check, as it did no better between like cases than predicting no change. On Si its +1/0 levels were on average 0.31 eV too low (28%), and its 0/−1 levels 0.13 eV too high (12%). On SiC those of a C adatom over a second-layer C, which may not be the measured centre, were 2.01 eV too high (62%). Against 46 measured levels of main-group defects in bulk crystals, placed in the middle of such stacks' channels, HSE06 gave a value for 43, and was 0.13 eV off on average (7% of the gap). That missed our marks, but beat predicting no change between like cases. Against 24 measured levels of transition metals placed likewise, HSE06 was 0.18 eV off on average (13% of the gap). That passed our check. Against 9 measured levels in insulators, which are less surely assigned, HSE06 gave a value for 7, and was 0.54 eV off on average (8% of the insulator's calculated gap), mostly too low. That missed our marks, but beat predicting no change between like cases. Against 36 measured valence offsets at insulators, HSE06 was 0.73 eV off on average (36% of their size), mostly too low. That missed our marks, but beat predicting no change between like cases. HSE06's isotropic hyperfine couplings were a median of 22% from 9 measured ones. That missed our marks, but beat predicting no change between like cases. This stack's HSE06 barrier for holes from In₀.₅Ga₀.₅As into amorphous Al₂O₃, as a mean over its interfaces, is 1.04 eV (39%) over one laboratory's measurement. This stack's HSE06 barrier for electrons from the valence edge of In₀.₅Ga₀.₅As into amorphous Al₂O₃, as a mean over its interfaces, is 1.63 eV (48%) under the median of 2 laboratories' measurements. A 4×4 k-mesh moved r²SCAN's formation energies of seven defects by up to 0.03 eV (about 1%) in a stack on Si that is 12 Å wide, and a Si vacancy's by 0.18 eV (about 5%) in one of 11 Å. The search for forms had one round unless the method says two, and it can miss a lower one, above all in a glass. After one round, a harder search put some charge over 0.1 eV lower in r²SCAN in 18 of 70 random defects, by 0.55 eV on average (19% of those formation energies) and up to 1.3. After two, a third round did so in 8 of 50 others, by 0.47 eV on average (23% of those formation energies) and up to 1.0. A state with fewer than two unpaired electrons had our DFT code's light search for lower electronic states, and its standard one lowered none of 180 such states. In 139 defects, VASP's r²SCAN levels on the same structures differed by 0.02 eV on average (0.8% of the first layer's HSE06 gap).", "notes": ["In HSE06 these atoms have left their sites in the clean stack, by up to 1.7 Å: in charge −2 and −3, In67. The energies and levels of such a charge include that rearrangement.", "At a level outside the gap of In₀.₅Ga₀.₅As, one of the two charges would in time give its carrier to those bands. It stays at the defect here, since this thin cell's gap is wider or its own atoms hold it."], "conventions": "Edges, levels and orbitals count from each functional's own valence edge of In₀.₅Ga₀.₅As, where that layer comes nearest to the defect. A formation energy has the Fermi level there, and exchanges atoms with grey As. A solid element has its r²SCAN structure, with rVV10 for As, a dense k-mesh, and no spin unless it's Cr, Mn, Fe, Co or Ni. Atoms keep their numbers in the clean stack. The near atoms' places count from the defect's centre, with z across the layers. Each is at its periodic image nearest that, so a bond may cross the cell's edge. An IAO charge is an atom's charge in our DFT code's intrinsic atomic orbitals. A distortion includes any shift of whole layers against each other, which so small a cell can exaggerate.", "the_site_in_the_clean_stack_in_HSE06": {"atoms": [{"atom": "As62", "bonds_angstrom": ["Ga 2.489", "Ga 2.495", "In 2.608", "In 2.618"], "bond_angles_degrees": [104.2, 108.5, 109.1, 109.9, 110.1, 114.6], "iao_charge": -0.17}], "distances_between_its_neighbours_angstrom": [4.12, 4.14, 4.16, 4.17, 4.19, 4.19]}, "band_edges_eV": {"HSE06": {"In₀.₅Ga₀.₅As": {"valence": 0.0, "conduction": 0.52}, "amorphous Al₂O₃": {"valence": -4.03, "conduction": 1.4}}, "HISS": {"In₀.₅Ga₀.₅As": {"valence": 0.0, "conduction": 0.84}, "amorphous Al₂O₃": {"valence": -4.62, "conduction": 1.89}}, "TASK": {"In₀.₅Ga₀.₅As": {"valence": 0.0, "conduction": 0.83}, "amorphous Al₂O₃": {"valence": -3.69, "conduction": 2.43}}, "r²SCAN": {"In₀.₅Ga₀.₅As": {"valence": 0.0, "conduction": 0.19}, "amorphous Al₂O₃": {"valence": -3.41, "conduction": 0.96}}, "G₀W₀ from HSE06, in the bulk crystal, on HSE06's scale, with no like correction to the defect's levels": {"known_error": "G₀W₀'s edges aren't shown to be better than the hybrids'. It has no vertex terms or vibrations, its gap of Si is 1.41 eV, or 26% over the 1.12 measured at room temperature, and a start from r²SCAN made seven crystals' gaps 6 to 15% narrower.", "In₀.₅Ga₀.₅As": {"valence": -0.53, "conduction": 0.14}}}, "lowest held charges as the Fermi level rises through the gap of In₀.₅Ga₀.₅As": {"HSE06": ["+1"], "HISS": ["+1", "−1"], "TASK": ["+1", "−1"], "r²SCAN": ["+1"]}, "charge_transition_levels": [{"charges": "+1/0", "eV": {"HSE06": 0.74, "HISS": 0.96, "TASK": 0.58, "r²SCAN": 0.46}, "against In₀.₅Ga₀.₅As": {"over the conduction edge": ["HSE06", "HISS", "r²SCAN"], "in the gap": ["TASK"]}, "in_HSE06": {"both_charges_can_be_the_lowest": false, "mass_weighted_distortion_angstrom_root_u": 7.8, "from the edges of In₀.₅Ga₀.₅As, eV": {"over_valence": 0.74, "under_conduction": -0.22}, "from the edges of amorphous Al₂O₃, eV": {"over_valence": 4.77, "under_conduction": 0.66}, "eV in a cell of twice the area": 0.73}}, {"charges": "+1/−1", "eV": {"HSE06": 0.59, "HISS": 0.83, "TASK": 0.42, "r²SCAN": 0.35}, "against In₀.₅Ga₀.₅As": {"over the conduction edge": ["HSE06", "r²SCAN"], "in the gap": ["HISS", "TASK"]}, "in_HSE06": {"both_charges_can_be_the_lowest": true, "mass_weighted_distortion_angstrom_root_u": 17.7, "note": "The two charges differ in their bonds, so the distortion and any relaxation energy include that rebonding, which may have a barrier.", "from the edges of In₀.₅Ga₀.₅As, eV": {"over_valence": 0.59, "under_conduction": -0.07}, "from the edges of amorphous Al₂O₃, eV": {"over_valence": 4.63, "under_conduction": 0.81}, "eV in a cell of twice the area": 0.64}}, {"charges": "0/−1", "eV": {"HSE06": 0.45, "HISS": 0.7, "TASK": 0.27, "r²SCAN": 0.25}, "against In₀.₅Ga₀.₅As": {"in the gap": ["HSE06", "HISS", "TASK"], "over the conduction edge": ["r²SCAN"]}, "in_HSE06": {"both_charges_can_be_the_lowest": false, "mass_weighted_distortion_angstrom_root_u": 13.4, "note": "The two charges differ in their bonds, so the distortion and any relaxation energy include that rebonding, which may have a barrier.", "from the edges of In₀.₅Ga₀.₅As, eV": {"over_valence": 0.45, "under_conduction": 0.07}, "from the edges of amorphous Al₂O₃, eV": {"over_valence": 4.48, "under_conduction": 0.95}, "eV in a cell of twice the area": 0.54}}, {"charges": "−1/−2", "eV": {"HSE06": 1.14, "HISS": 1.32, "TASK": 1.19, "r²SCAN": 0.84}, "against In₀.₅Ga₀.₅As": {"over the conduction edge": ["HSE06", "HISS", "TASK", "r²SCAN"]}, "in_HSE06": {"both_charges_can_be_the_lowest": false, "mass_weighted_distortion_angstrom_root_u": 14.6, "note": "The two charges differ in their bonds, so the distortion and any relaxation energy include that rebonding, which may have a barrier.", "from the edges of In₀.₅Ga₀.₅As, eV": {"over_valence": 1.14, "under_conduction": -0.62}, "from the edges of amorphous Al₂O₃, eV": {"over_valence": 5.17, "under_conduction": 0.26}, "at the fixed atoms of charge −1": {"vertical_level_eV": 1.33, "relaxation_energy_eV": 0.19}, "eV in a cell of twice the area": 1.14}}, {"charges": "−1/−3", "eV": {"HSE06": 1.08, "HISS": 1.25, "TASK": 1.1, "r²SCAN": 0.81}, "against In₀.₅Ga₀.₅As": {"over the conduction edge": ["HSE06", "HISS", "TASK", "r²SCAN"]}, "in_HSE06": {"both_charges_can_be_the_lowest": true, "mass_weighted_distortion_angstrom_root_u": 19.1, "note": "The two charges differ in their bonds, so the distortion and any relaxation energy include that rebonding, which may have a barrier.", "from the edges of In₀.₅Ga₀.₅As, eV": {"over_valence": 1.08, "under_conduction": -0.56}, "from the edges of amorphous Al₂O₃, eV": {"over_valence": 5.11, "under_conduction": 0.33}, "eV in a cell of twice the area": 1.11}}, {"charges": "−2/−3", "eV": {"HSE06": 1.02, "HISS": 1.19, "TASK": 1.01, "r²SCAN": 0.77}, "against In₀.₅Ga₀.₅As": {"over the conduction edge": ["HSE06", "HISS", "TASK", "r²SCAN"]}, "in_HSE06": {"both_charges_can_be_the_lowest": false, "mass_weighted_distortion_angstrom_root_u": 5.5, "note": "The two charges differ in their bonds, so the distortion and any relaxation energy include that rebonding, which may have a barrier.", "from the edges of In₀.₅Ga₀.₅As, eV": {"over_valence": 1.02, "under_conduction": -0.5}, "from the edges of amorphous Al₂O₃, eV": {"over_valence": 5.05, "under_conduction": 0.39}, "at the fixed atoms of charge −2": {"vertical_level_eV": 1.25, "relaxation_energy_eV": 0.23}, "eV in a cell of twice the area": 1.07}}], "U = E(q+1) + E(q−1) − 2E(q), in eV, by q": {"+1": {"r²SCAN": 1.22}, "0": {"HSE06": -0.29, "HISS": -0.26, "TASK": -0.31, "r²SCAN": -0.21}, "−1": {"HSE06": 0.69, "HISS": 0.62, "TASK": 0.92, "r²SCAN": 0.59}, "−2": {"HSE06": -0.12, "HISS": -0.13, "TASK": -0.17, "r²SCAN": -0.06}}, "charge_states": [{"charge": "+1", "formation_energy_eV": {"HSE06": 2.15, "HISS": 2.48, "r²SCAN": 2.37}, "in_HSE06": {"net_spin_moment_mu_B": 0, "atoms": [{"atom": "Ga50", "bonds_angstrom": {"As39": 2.412, "As49": 2.424, "As51": 2.431}, "bond_angles_degrees": [116.9, 117.2, 119.8], "iao_charge": 0.21, "iao_charge_in_the_clean_stack": 0.11}, {"atom": "Ga76", "bonds_angstrom": {"As73": 2.434, "As77": 2.435, "As87": 2.441}, "bond_angles_degrees": [117.6, 117.9, 119.6], "iao_charge": 0.23, "iao_charge_in_the_clean_stack": 0.11}, {"atom": "In67", "bonds_angstrom": {"As79": 2.658, "As57": 2.674, "As64": 2.759, "In72": 3.112}, "bond_angles_degrees": [98.1, 98.9, 99.3, 100.5, 100.9, 150.7], "iao_charge": 0.13, "iao_charge_in_the_clean_stack": 0.24}, {"atom": "In72", "bonds_angstrom": {"As83": 2.679, "As55": 2.685, "As65": 2.766, "In67": 3.112}, "bond_angles_degrees": [97.8, 99.1, 99.4, 99.4, 101.4, 150.6], "iao_charge": 0.12, "iao_charge_in_the_clean_stack": 0.24}], "distances_across_the_defect_angstrom": {"In67–In72": 3.11, "Ga50–In72": 4.24, "Ga76–In67": 4.26, "Ga76–In72": 4.3, "Ga50–In67": 4.3, "Ga50–Ga76": 5.11}, "new_bonds_angstrom": {"In67–In72": 3.11, "H110–Al204": 1.94}, "largest_move_of_a_host_atom_angstrom": {"within 5 Å": 0.65, "beyond": 1.09}, "localised_orbitals": [{"eV": 1.15, "spin": "both", "filling": 0.0, "share_on_the_near_atoms": 0.53, "largest_shares": {"In72": 0.11, "In67": 0.1, "Ga76": 0.09, "As64": 0.04}}, {"eV": 1.29, "spin": "both", "filling": 0.0, "share_on_the_near_atoms": 0.51, "largest_shares": {"Ga76": 0.12, "Ga50": 0.12, "In67": 0.05, "In72": 0.04}}, {"eV": 1.33, "spin": "both", "filling": 0.0, "share_on_the_near_atoms": 0.49, "largest_shares": {"Ga50": 0.11, "In67": 0.08, "Ga76": 0.07, "In72": 0.05}}], "included_correction_for_periodic_images_eV": 0.07, "near_atoms_angstrom": {"In72": [1.47, 1.47, -0.04], "In67": [1.47, -1.64, 0.01], "Ga50": [-1.61, -0.04, -2.54], "Ga76": [-1.57, -0.11, 2.57], "As65": [0.11, 3.88, -0.09], "As77": [-2.67, 2.0, 2.03], "As73": [-2.67, -2.21, 2.05], "As49": [-2.76, 2.05, -2.11], "As64": [0.13, -4.05, -0.05], "As51": [-2.73, -2.16, -2.09], "As83": [3.09, 1.94, 2.04], "As79": [3.06, -2.1, 2.1], "As39": [0.08, -0.04, -4.26], "As55": [3.18, 1.97, -2.05], "As57": [3.17, -2.1, -2.0], "As87": [0.07, -0.09, 4.39], "Ga75": [-1.26, 4.07, 1.94]}}, "change of HSE06's formation energy in a cell of twice the area, eV": -0.11, "higher_forms_without_the_electronic_search": {"r²SCAN": [{"eV_higher": 0.03, "net_spin_moment_mu_B": 0, "new_bonds_angstrom": {"In67–In72": 3.11}}]}}, {"charge": "0", "formation_energy_eV": {"HSE06": 2.89, "HISS": 3.44, "r²SCAN": 2.83}, "in_HSE06": {"net_spin_moment_mu_B": 1, "atoms": [{"atom": "Ga50", "bonds_angstrom": {"As39": 2.417, "As49": 2.423, "As51": 2.435}, "bond_angles_degrees": [116.8, 117.5, 119.7], "iao_charge": 0.21, "iao_charge_in_the_clean_stack": 0.11}, {"atom": "Ga76", "bonds_angstrom": {"As73": 2.502, "As87": 2.514, "As77": 2.571}, "bond_angles_degrees": [104.8, 108.0, 110.9], "iao_charge": 0.02, "iao_charge_in_the_clean_stack": 0.11}, {"atom": "In67", "bonds_angstrom": {"As79": 2.679, "As64": 2.786, "As57": 2.82, "In72": 3.107}, "bond_angles_degrees": [91.1, 92.6, 94.6, 97.2, 103.3, 158.4], "iao_charge": 0.11, "iao_charge_in_the_clean_stack": 0.24}, {"atom": "In72", "bonds_angstrom": {"As55": 2.667, "As83": 2.677, "As65": 2.732, "In67": 3.107}, "bond_angles_degrees": [96.2, 101.1, 101.2, 101.5, 106.0, 143.9], "iao_charge": 0.14, "iao_charge_in_the_clean_stack": 0.24}], "distances_across_the_defect_angstrom": {"In67–In72": 3.11, "Ga76–In67": 3.29, "Ga76–In72": 3.92, "Ga50–In67": 4.21, "Ga50–In72": 4.27, "Ga50–Ga76": 4.69}, "new_bonds_angstrom": {"In67–In72": 3.11, "H110–Al204": 1.91}, "largest_move_of_a_host_atom_angstrom": {"within 5 Å": 0.7, "beyond": 1.12}, "hirshfeld_spins": {"Ga76": 0.26, "In72": 0.13, "As73": 0.07, "In67": 0.06}, "hyperfine_couplings_MHz": [{"atom": "Ga76", "isotope": "Ga-69", "isotropic": 1559.0, "principal_values": [1504.4, 1509.8, 1662.7]}, {"atom": "In72", "isotope": "In-115", "isotropic": 1444.0, "principal_values": [1406.0, 1416.6, 1509.3]}, {"atom": "In67", "isotope": "In-115", "isotropic": -399.9, "principal_values": [-428.7, -412.3, -358.7]}, {"atom": "As73", "isotope": "As-75", "isotropic": 150.5, "principal_values": [128.2, 131.8, 191.6]}], "localised_orbitals": [{"eV": 0.32, "spin": "up", "filling": 1.0, "share_on_the_near_atoms": 0.67, "largest_shares": {"Ga76": 0.2, "In72": 0.11, "As73": 0.06, "In67": 0.06}}, {"eV": 0.96, "spin": "down", "filling": 0.0, "share_on_the_near_atoms": 0.64, "largest_shares": {"Ga76": 0.19, "In72": 0.12, "In67": 0.07, "As73": 0.05}}, {"eV": 1.33, "spin": "up", "filling": 0.0, "share_on_the_near_atoms": 0.51, "largest_shares": {"Ga50": 0.12, "In67": 0.1, "In72": 0.08, "As64": 0.03}}, {"eV": 1.37, "spin": "down", "filling": 0.0, "share_on_the_near_atoms": 0.44, "largest_shares": {"Ga50": 0.17, "In67": 0.05, "In72": 0.04, "As51": 0.03}}], "included_correction_for_periodic_images_eV": -0.01, "near_atoms_angstrom": {"In67": [1.23, -1.48, 0.2], "In72": [1.49, 1.6, -0.08], "Ga76": [-1.15, -0.28, 2.13], "Ga50": [-1.62, -0.02, -2.52], "As77": [-2.57, 1.86, 2.01], "As65": [0.08, 3.94, -0.1], "As64": [0.1, -4.02, -0.02], "As51": [-2.74, -2.13, -2.07], "As49": [-2.78, 2.07, -2.1], "As73": [-2.7, -2.24, 2.08], "As57": [3.06, -2.05, -1.86], "As83": [3.08, 1.95, 2.05], "As79": [3.01, -2.08, 2.11], "As39": [0.07, -0.02, -4.26], "As55": [3.2, 2.01, -2.08], "As87": [0.04, -0.13, 4.34], "Ga75": [-1.32, 4.0, 1.93]}}, "change of HSE06's formation energy in a cell of twice the area, eV": -0.12, "higher_forms_without_the_electronic_search": {"r²SCAN": [{"eV_higher": 0.08, "net_spin_moment_mu_B": 1, "new_bonds_angstrom": {"In67–In72": 3.1}}, {"eV_higher": 0.14, "net_spin_moment_mu_B": 1, "new_bonds_angstrom": {"In67–In72": 3.08}}]}}, {"charge": "−1", "formation_energy_eV": {"HSE06": 3.34, "HISS": 4.13, "r²SCAN": 3.07}, "in_HSE06": {"net_spin_moment_mu_B": 0, "atoms": [{"atom": "Ga50", "bonds_angstrom": {"As39": 2.48, "As49": 2.503, "As51": 2.651, "In72": 2.973}, "bond_angles_degrees": [100.2, 101.0, 101.7, 102.0, 109.5, 140.5], "iao_charge": 0.02, "iao_charge_in_the_clean_stack": 0.11}, {"atom": "Ga76", "bonds_angstrom": {"As73": 2.508, "As87": 2.522, "As77": 2.643, "In67": 2.898}, "bond_angles_degrees": [99.4, 101.2, 103.6, 103.8, 109.8, 137.7], "iao_charge": -0.01, "iao_charge_in_the_clean_stack": 0.11}, {"atom": "In67", "bonds_angstrom": {"As79": 2.651, "As64": 2.683, "Ga76": 2.898, "As57": 2.965}, "bond_angles_degrees": [88.4, 91.4, 103.2, 104.1, 105.3, 156.5], "iao_charge": 0.17, "iao_charge_in_the_clean_stack": 0.24}, {"atom": "In72", "bonds_angstrom": {"As55": 2.681, "As65": 2.688, "As83": 2.868, "Ga50": 2.973}, "bond_angles_degrees": [89.8, 95.1, 99.5, 103.7, 107.0, 154.3], "iao_charge": 0.15, "iao_charge_in_the_clean_stack": 0.24}], "distances_across_the_defect_angstrom": {"Ga76–In67": 2.9, "Ga50–In72": 2.97, "In67–In72": 3.44, "Ga50–In67": 3.81, "Ga76–In72": 3.87, "Ga50–Ga76": 4.15}, "new_bonds_angstrom": {"Ga50–In72": 2.97, "In67–Ga76": 2.9, "H110–Al204": 1.89}, "largest_move_of_a_host_atom_angstrom": {"within 5 Å": 0.83, "beyond": 1.18}, "localised_orbitals": [{"eV": 0.0, "spin": "both", "filling": 1.0, "share_on_the_near_atoms": 0.62, "largest_shares": {"Ga76": 0.1, "Ga50": 0.07, "In72": 0.06, "In67": 0.06}}, {"eV": 1.33, "spin": "both", "filling": 0.0, "share_on_the_near_atoms": 0.47, "largest_shares": {"Ga50": 0.1, "In72": 0.09, "In67": 0.05, "As83": 0.04}}, {"eV": 1.56, "spin": "both", "filling": 0.0, "share_on_the_near_atoms": 0.48, "largest_shares": {"In67": 0.13, "Ga76": 0.06, "In72": 0.06, "As64": 0.04}}], "included_correction_for_periodic_images_eV": 0.02, "near_atoms_angstrom": {"In72": [1.11, 1.63, -0.44], "In67": [1.04, -1.69, 0.48], "Ga50": [-1.03, 0.32, -2.02], "Ga76": [-1.03, -0.42, 2.06], "As77": [-2.51, 1.77, 1.95], "As51": [-2.55, -1.86, -2.0], "As83": [2.89, 1.87, 1.8], "As57": [2.96, -1.97, -1.76], "As65": [0.01, 4.06, -0.13], "As49": [-2.74, 2.14, -2.12], "As73": [-2.72, -2.27, 2.1], "As64": [0.03, -4.13, 0.0], "As39": [0.05, 0.07, -4.24], "As79": [3.04, -2.13, 2.16], "As55": [3.16, 2.07, -2.11], "As87": [0.03, -0.18, 4.34], "Ga75": [-1.36, 3.97, 1.91]}}, "change of HSE06's formation energy in a cell of twice the area, eV": -0.03, "higher_forms_without_the_electronic_search": {"r²SCAN": [{"eV_higher": 0.24, "net_spin_moment_mu_B": 0, "new_bonds_angstrom": {"Ga50–In72": 2.89, "In72–Ga76": 2.94, "H110–Al204": 1.91}}, {"eV_higher": 0.44, "net_spin_moment_mu_B": 0, "new_bonds_angstrom": {"Ga50–Ga76": 2.62, "In67–In72": 3.12, "H110–Al204": 1.9}, "broken_bonds_angstrom": {"Ga76–As87": 3.7}}]}}, {"charge": "−2", "formation_energy_eV": {"HSE06": 4.48, "HISS": 5.45, "r²SCAN": 3.91}, "in_HSE06": {"net_spin_moment_mu_B": 1, "atoms": [{"atom": "Ga50", "bonds_angstrom": {"As39": 2.504, "As51": 2.55, "As49": 2.592, "In67": 2.931}, "bond_angles_degrees": [98.9, 101.8, 103.0, 107.1, 114.2, 129.6], "iao_charge": -0.02, "iao_charge_in_the_clean_stack": 0.11}, {"atom": "Ga76", "bonds_angstrom": {"As73": 2.519, "As87": 2.52, "As77": 2.605, "In67": 2.745}, "bond_angles_degrees": [100.8, 103.1, 105.5, 110.2, 111.8, 124.9], "iao_charge": -0.04, "iao_charge_in_the_clean_stack": 0.11}, {"atom": "In67", "bonds_angstrom": {"Ga76": 2.745, "As64": 2.868, "Ga50": 2.931, "As79": 2.944, "In72": 3.07}, "iao_charge": 0.06, "iao_charge_in_the_clean_stack": 0.24}, {"atom": "In72", "bonds_angstrom": {"As55": 2.647, "As83": 2.671, "As65": 2.692, "In67": 3.07}, "bond_angles_degrees": [99.6, 103.4, 104.4, 106.3, 110.0, 129.9], "iao_charge": 0.16, "iao_charge_in_the_clean_stack": 0.24}, {"atom": "As57", "bonds_angstrom": {"Ga56": 2.468, "Ga58": 2.502, "In46": 2.596}, "bond_angles_degrees": [100.3, 103.0, 105.0], "iao_charge": -0.21, "iao_charge_in_the_clean_stack": -0.17}], "distances_across_the_defect_angstrom": {"Ga76–In67": 2.75, "Ga50–In67": 2.93, "In67–In72": 3.07, "Ga50–In72": 3.76, "Ga76–In72": 4.04, "Ga50–Ga76": 4.11}, "new_bonds_angstrom": {"Ga50–In67": 2.93, "In67–In72": 3.07, "In67–Ga76": 2.75, "H110–Al204": 1.88}, "broken_bonds_angstrom": {"As57–In67": 3.2}, "largest_move_of_a_host_atom_angstrom": {"within 5 Å": 1.35, "beyond": 1.14}, "hirshfeld_spins": {"In72": 0.22, "Ga50": 0.11, "In67": 0.11, "As83": 0.07}, "hyperfine_couplings_MHz": [{"atom": "In72", "isotope": "In-115", "isotropic": 2272.0, "principal_values": [2194.8, 2205.8, 2415.3]}, {"atom": "Ga50", "isotope": "Ga-69", "isotropic": 883.7, "principal_values": [859.5, 865.7, 925.8]}, {"atom": "In67", "isotope": "In-115", "isotropic": -205.6, "principal_values": [-252.7, -237.7, -126.2]}, {"atom": "As51", "isotope": "As-75", "isotropic": 161.2, "principal_values": [143.7, 146.6, 193.3]}], "localised_orbitals": [{"eV": 0.33, "spin": "up", "filling": 1.0, "share_on_the_near_atoms": 0.62, "largest_shares": {"Ga76": 0.14, "In67": 0.08, "Ga50": 0.07, "As57": 0.06}}, {"eV": 0.42, "spin": "down", "filling": 1.0, "share_on_the_near_atoms": 0.64, "largest_shares": {"Ga76": 0.14, "In67": 0.09, "Ga50": 0.09, "As57": 0.06}}, {"eV": 0.68, "spin": "up", "filling": 1.0, "share_on_the_near_atoms": 0.68, "largest_shares": {"In72": 0.18, "Ga50": 0.1, "In67": 0.09, "As83": 0.06}}, {"eV": 1.26, "spin": "down", "filling": 0.0, "share_on_the_near_atoms": 0.63, "largest_shares": {"In72": 0.17, "Ga50": 0.1, "In67": 0.09, "As83": 0.05}}], "included_correction_for_periodic_images_eV": 0.13, "near_atoms_angstrom": {"In67": [0.63, -1.14, 0.17], "Ga50": [-1.09, -0.17, -1.99], "In72": [1.51, 1.78, -0.11], "Ga76": [-1.12, -0.32, 2.12], "As77": [-2.57, 1.84, 2.0], "As49": [-2.64, 1.9, -2.07], "As64": [0.06, -3.95, -0.04], "As79": [2.83, -2.01, 1.93], "As65": [0.05, 4.04, -0.1], "As51": [-2.74, -2.12, -2.09], "As57": [2.99, -2.05, -1.79], "As73": [-2.76, -2.23, 2.12], "As83": [3.07, 1.99, 2.05], "As39": [0.04, -0.06, -4.23], "As55": [3.22, 2.02, -2.12], "As87": [-0.01, -0.13, 4.37], "Ga75": [-1.37, 4.01, 1.91], "In46": [1.67, -2.1, -4.03], "Ga56": [4.5, -0.12, -2.09], "Ga58": [4.45, -4.06, -2.09]}}, "change of HSE06's formation energy in a cell of twice the area, eV": -0.03, "higher_forms_without_the_electronic_search": {"r²SCAN": [{"eV_higher": 0.11, "net_spin_moment_mu_B": 1, "new_bonds_angstrom": {"Ga50–In67": 2.92, "In67–In72": 3.07, "In67–Ga76": 2.76}, "broken_bonds_angstrom": {"As57–In67": 3.19}}, {"eV_higher": 0.63, "net_spin_moment_mu_B": 1, "new_bonds_angstrom": {"In67–In72": 2.95, "In67–Ga76": 2.79, "H110–Al204": 1.89}, "broken_bonds_angstrom": {"As57–In67": 3.09}}, {"eV_higher": 0.69, "net_spin_moment_mu_B": 1, "new_bonds_angstrom": {"Ga50–In67": 2.68, "Ga50–In72": 2.63, "Ga50–Ga76": 2.44, "H110–Al204": 1.9}, "broken_bonds_angstrom": {"As39–Ga50": 4.11, "As49–Ga50": 3.78, "Ga50–As51": 3.71}}]}}, {"charge": "−3", "formation_energy_eV": {"HSE06": 5.5, "HISS": 6.64, "r²SCAN": 4.69}, "in_HSE06": {"net_spin_moment_mu_B": 0, "atoms": [{"atom": "Ga50", "bonds_angstrom": {"As51": 2.51, "As39": 2.524, "As49": 2.597, "In67": 2.712}, "bond_angles_degrees": [100.3, 106.0, 106.2, 109.1, 112.8, 122.0], "iao_charge": -0.04, "iao_charge_in_the_clean_stack": 0.11}, {"atom": "Ga76", "bonds_angstrom": {"As73": 2.508, "As87": 2.533, "As77": 2.592, "In67": 2.674}, "bond_angles_degrees": [103.6, 103.7, 107.7, 110.4, 113.7, 117.6], "iao_charge": -0.03, "iao_charge_in_the_clean_stack": 0.11}, {"atom": "In67", "bonds_angstrom": {"Ga76": 2.674, "Ga50": 2.712, "In72": 2.816}, "bond_angles_degrees": [91.9, 95.7, 100.0], "iao_charge": 0.0, "iao_charge_in_the_clean_stack": 0.24}, {"atom": "In72", "bonds_angstrom": {"As55": 2.654, "As83": 2.656, "As65": 2.723, "In67": 2.816}, "bond_angles_degrees": [103.5, 103.9, 104.5, 107.9, 112.9, 122.5], "iao_charge": 0.09, "iao_charge_in_the_clean_stack": 0.24}, {"atom": "As57", "bonds_angstrom": {"Ga56": 2.468, "Ga58": 2.491, "In46": 2.595}, "bond_angles_degrees": [100.0, 102.8, 105.4], "iao_charge": -0.21, "iao_charge_in_the_clean_stack": -0.17}, {"atom": "As64", "bonds_angstrom": {"Ga78": 2.469, "Ga52": 2.471, "In69": 2.677}, "bond_angles_degrees": [99.6, 100.9, 105.9], "iao_charge": -0.19, "iao_charge_in_the_clean_stack": -0.17}, {"atom": "As79", "bonds_angstrom": {"Ga82": 2.479, "Ga84": 2.507, "In94": 2.657}, "bond_angles_degrees": [100.3, 101.6, 104.0], "iao_charge": -0.19, "iao_charge_in_the_clean_stack": -0.18}], "distances_across_the_defect_angstrom": {"Ga76–In67": 2.67, "Ga50–In67": 2.71, "In67–In72": 2.82, "Ga50–In72": 3.97, "Ga76–In72": 4.07, "Ga50–Ga76": 4.13}, "new_bonds_angstrom": {"Ga50–In67": 2.71, "In67–In72": 2.82, "In67–Ga76": 2.67, "H110–Al204": 1.86}, "broken_bonds_angstrom": {"As57–In67": 3.37, "As64–In67": 3.06, "In67–As79": 3.21}, "largest_move_of_a_host_atom_angstrom": {"within 5 Å": 1.71, "beyond": 1.15}, "localised_orbitals": [{"eV": 0.51, "spin": "both", "filling": 1.0, "share_on_the_near_atoms": 0.62, "largest_shares": {"Ga76": 0.13, "In67": 0.1, "Ga50": 0.08, "As57": 0.06}}, {"eV": 0.82, "spin": "both", "filling": 1.0, "share_on_the_near_atoms": 0.68, "largest_shares": {"In72": 0.17, "In67": 0.12, "Ga50": 0.08, "As83": 0.06}}], "included_correction_for_periodic_images_eV": 0.34, "near_atoms_angstrom": {"In67": [0.43, -0.83, 0.06], "In72": [1.58, 1.74, -0.05], "Ga50": [-1.23, -0.28, -2.01], "Ga76": [-1.2, -0.31, 2.12], "As77": [-2.61, 1.87, 2.0], "As49": [-2.67, 1.88, -2.08], "As64": [0.09, -3.87, -0.05], "As79": [2.8, -2.0, 1.88], "As65": [0.07, 4.01, -0.1], "As57": [2.98, -2.05, -1.78], "As73": [-2.8, -2.25, 2.11], "As51": [-2.84, -2.2, -2.14], "As39": [-0.01, -0.07, -4.21], "As83": [3.12, 2.03, 2.09], "As87": [-0.02, -0.14, 4.35], "As55": [3.23, 2.04, -2.1], "Ga75": [-1.37, 4.02, 1.89], "In46": [1.64, -2.11, -4.01], "Ga78": [-1.32, -4.23, 1.95], "Ga82": [4.4, -0.12, 2.05], "Ga52": [-1.4, -4.22, -1.99], "Ga56": [4.48, -0.12, -2.09], "In94": [1.83, -2.1, 4.36], "Ga84": [4.25, -4.04, 1.9], "In69": [1.46, -6.17, -0.05], "Ga58": [4.42, -4.06, -2.09]}}, "change of HSE06's formation energy in a cell of twice the area, eV": 0.02, "higher_forms_without_the_electronic_search": {"r²SCAN": [{"eV_higher": 0.1, "net_spin_moment_mu_B": 0, "new_bonds_angstrom": {"Ga50–In67": 2.73, "In67–In72": 2.83, "In67–Ga76": 2.68}, "broken_bonds_angstrom": {"As57–In67": 3.38, "As64–In67": 3.06, "In67–As79": 3.2}}, {"eV_higher": 0.6, "net_spin_moment_mu_B": 0, "new_bonds_angstrom": {"Ga50–In67": 2.53, "Ga50–In72": 2.54, "Ga50–Ga76": 2.41}, "broken_bonds_angstrom": {"As39–Ga50": 4.28, "As49–Ga50": 4.03, "Ga50–As51": 4.01}}]}}], "HSE06's levels beyond that range, without the electronic search, eV": {"+2/+1": -0.59}, "charges_tried_and_not_held": {"r²SCAN": {"−4": "the charge or a change of bonds went elsewhere in the stack"}}, "agreement_of_the_functionals": {"formation_energies_of_one_sign": "5 of 5"}, "run_times": ["r²SCAN relaxation in our DFT code, 28 runs (261 to 262 atoms): 150 to 1,141 s each on 16 vCPUs (AMD EPYC, AMD EPYC 9755, Intel Xeon, Intel Xeon Platinum 8488C).", "search of the defect's forms with the learned potential PET-MAD, 2 runs (261 atoms): 384 to 451 s each on 16 vCPUs (AMD EPYC).", "r²SCAN single point with a search for lower states in our DFT code, 3 runs (261 to 262 atoms): 126 to 508 s each on 32 vCPUs (AMD EPYC, Intel Xeon).", "r²SCAN rough single points on the proposed forms in our DFT code, 3 runs (261 atoms): 168 to 189 s each on 16 vCPUs (AMD EPYC, Intel Xeon).", "r²SCAN relaxation in our DFT code, 23 runs (261 atoms): 289 to 2,089 s each on 32 vCPUs (AMD EPYC, Intel Xeon).", "r²SCAN relaxation in our DFT code, 7 runs (261 to 262 atoms): 14 to 32 s each on one H100.", "relaxations with a learned potential, and not DFT, 12 runs (261 atoms): 5 to 18 s each on one shared H100.", "r²SCAN single point with a search for lower states in our DFT code, 4 runs (261 atoms): 16 to 19 s each on one H100.", "HSE06 relaxation in our DFT code, 2 runs (262 to 524 atoms): 30 to 64 s each on one H200.", "HSE06 single point with a search for lower states in our DFT code (262 atoms): 59 s on one H200.", "HSE06 relaxation in our DFT code, 2 runs (261 atoms): 367 to 1,073 s each on 32 vCPUs (AMD EPYC, Intel Xeon).", "HSE06 relaxation in our DFT code, 12 runs (261 to 523 atoms): 24 to 218 s each on one H100.", "HSE06 single point with a search for lower states in our DFT code, 13 runs (261 atoms): 54 to 76 s each on one H100.", "HISS single point with a search for lower states in our DFT code, 6 runs (261 to 262 atoms): 71 to 85 s each on one H100.", "TASK single point with a search for lower states in our DFT code, 5 runs (261 atoms): 16 to 22 s each on one H100.", "TASK single point with a search for lower states in our DFT code (262 atoms): 118 s on 32 vCPUs (AMD EPYC)."]}